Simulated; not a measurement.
{"formula": "CdZn3Te4", "space_group": "P-43m", "property": "core-level shift in X-ray photoemission", "of": {"line": "Te 3d", "reference": "NiTe₂, in space group 164"}, "method": {"name": "r²SCAN without spin–orbit coupling, with a core electron taken out of one atom in a supercell of 32 atoms, and the valence electrons relaxed (ΔSCF). Our own script subtracts the reference crystal's result", "program": "VASP 6.6.1, with our DFT code and pydefect 0.10.1 for a charged supercell's images", "known_error": "In our tests on 31 lines of mostly covalent crystals with a gap and no oxygen or halogen, it missed the measured shifts by 0.3 eV on average, usually too high, and by about 0.9 in diamond, AlN and ZnS, while in ionic oxides most shifts were about 1 eV too high."}, "notes": ["The hole leaves the supercell charged. The screening part includes a correction of +0.27 eV for its periodic images, with the electrons' permittivity of 7.8 that our DFT code gives in r²SCAN.", "Counted from the valence band's top, as the known error's measurements of such crystals are too, a shift tells as much of that top as of the atom's charge. Counted from the Fermi level, as most spectra are, the line would lie higher by up to that top's real distance from the conduction band. The top is r²SCAN's, whose error differs between kinds of state, so a small shift between two crystals with unlike tops may be the functional's.", "If the valence band's top is mainly of the p states of Te, spin–orbit coupling would raise it, and the shift with it, by tenths of an eV.", "A positive shift is a higher binding energy than the reference's. The initial-state part is from the level's depth in the ground state, and the screening part is positive where the hole is screened less well than in the reference. Satellites, vibrations and surfaces are left out.", "The level's depth is from the crystal's own cell, and the screening part from two runs of the supercell with the same settings, with the hole and without. There the hole's atom is a species of its own, and the others may have softer PAW files.", "The reference was calculated at its measured structure.", "The remaining notes are on the crystal's structure and ground state.", "The gap in r²SCAN+rVV10 is typically 20 to 30% too narrow, by our tests.", "With spin–orbit coupling a gap in r²SCAN+rVV10 is usually too narrow, so it needn't be nearer the real one than the gap without."], "structure": {"cell": {"a": 6.192}, "sites": [["Cd", "1a", 0, 0, 0], ["Zn", "3c", 0, 0.5, 0.5], ["Te", "4e", 0.2598, 0.2598, 0.2598]], "relaxed_in": "r²SCAN+rVV10", "starting_structure": "an ordered model of a disordered alloy, made by putting other elements into a structure from the Materials Project or the Crystallography Open Database and relaxing it with the learned potential PET-OMat"}, "values": {"binding_energy_from_the_valence_band_top_eV": 572.25, "binding_energy_shift_eV": -0.37, "initial_state_part_eV": -1.34, "screening_part_eV": 0.98, "counted_from": "the valence band's top", "reference_counted_from": "the Fermi level"}, "ground_state": {"method": "r²SCAN+rVV10", "program": "our DFT code", "energy_above_hull_meV_per_atom": 11, "magnetic_order": "none"}, "run_times": {"this_property": ["Our DFT code, r²SCAN DFPT permittivity and Born charges with their ground state (8 atoms, 5×5×5 k-mesh, 5×5×5 k-mesh for the density and further k-points of its own for the field's response): 21 s on 16 vCPUs (AMD EPYC).", "pydefect, image-charge correction: 2 s on 4 vCPUs (AMD EPYC).", "Its runs, timed or not, include those on its reference."]}}